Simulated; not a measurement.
{"formula": "Cs2NaYbI6", "space_group": "Fm-3m", "property": "Bader charges", "method": {"name": "r²SCAN+rVV10, with Bader's analysis of the density", "program": "our DFT code", "known_error": "In our tests on over 100 crystals, our DFT code's and VASP's mean charges of an element differed by 0.01 e in the median, and by about 0.3 e at most, in perchlorates, where our DFT code's match a calculation with all the electrons."}, "notes": ["A Bader charge is not an oxidation state: in a salt it's usually smaller, and in an alloy it also counts how the atoms share the space.", "Our own script averages the atoms' charges, and gives any maximum of the density on a bond between two like atoms of a non-metal or metalloid to those atoms.", "Electrons between the atoms, as in an electride, count as an atom's unless the density has a maximum there.", "The values leave out spin–orbit coupling.", "The remaining notes are on the crystal's structure and ground state.", "r²SCAN binds trivalent Yb too weakly, by about 0.6 eV for each Yb atom beyond its usual error, and divalent YbCl₂ by 0.4, in our tests against measurement. It also puts Yb's filled 4f levels too high, which narrows the gap of a compound of divalent Yb or closes it.", "r²SCAN+rVV10 can give a metal moments that are too large, or that the real one lacks, and can choose the wrong order."], "caution": "The crystal's structure or ground state is in some doubt; see the notes after the results.", "values": {"mean_charges_e": {"Cs": 0.86, "Na": 0.86, "Yb": 1.78, "I": -0.73}, "mean_basin_volumes_Å3": {"Cs": 44.0, "Na": 9.3, "Yb": 15.7, "I": 53.9}}, "structure": {"cell": {"a": 12.057}, "sites": [["Cs", "8c", 0.25, 0.25, 0.25], ["Na", "4a", 0, 0, 0], ["Yb", "4b", 0.5, 0.5, 0.5], ["I", "24e", 0.2532, 0, 0]], "relaxed_in": "r²SCAN+rVV10", "starting_structure": "a guess, made by putting other elements into another crystal's structure, and relaxing or resizing it with learned potentials"}, "ground_state": {"method": "r²SCAN+rVV10", "program": "our DFT code", "energy_above_hull_meV_per_atom": 15, "magnetic_order": "ferromagnetic", "kind_of_order_is_decided_in_this_method": false}, "notes_on_the_results": {"notes": ["The remaining notes are on the crystal's structure and ground state.", "The magnetic order is undecided, since the lowest states are too close to rank with confidence. The spins lie 8.5 Å or more apart and hardly couple, so they would be paramagnetic at all but the lowest temperatures.", "A distortion to a lower symmetry strains the crystal by up to 1.2%, which is averaged out in the structure that is given.", "With an open 4f shell on Yb, the crystal may really have a gap: in our tests r²SCAN left none in NaYbS₂, to which HSE06 gave 2.2 eV."]}, "run_times": {"this_property": ["Our DFT code, r²SCAN+rVV10 single point with Bader charges (10 atoms, 6×6×6 k-mesh, spin-polarised): 62 s on 16 vCPUs (Intel Xeon)."]}}